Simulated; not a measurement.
{"series": "XPS lines: F on the dangling bonds in a stack of La-doped HfO₂/SiO₂ on Si(001)", "what_changes": "the site. The atom with the hole differs too, as each member says", "about": "These values are gathered from the members' own records, and the series may have further members that aren't given here. A pair of members is compared in the methods that have both. The methods disagree on it if two put it in opposite orders, each by more than any stated margin, and it's otherwise too close to tell if one is within that margin. Signs are counted likewise. A percentage is null where the mean size is within the margin. Agreement between methods doesn't show that they're right.", "quantities": [{"quantity": "the added atom's F 1s binding energy from the valence edge of Si, in eV, with the defect in charge 0", "methods_and_checks": ["XPS binding energies by ΔSCF in VASP 6.6.1, with plane waves to 420 eV and PAW potentials, in the screened hybrid HSE06, the meta-GGA r²SCAN and the GGA PBEsol, each self-consistent. A binding energy is the total energy with one core electron taken from one atom, less the ground state's, with the atoms held. The valence electrons relax about the hole. The hole is spherical and has no spin, and the other core electrons are frozen, so there are no multiplets, spin–orbit splittings, satellites or widths. The structures were relaxed beforehand in our DFT code's HSE06. The runs have the one k-point (¼, ¼, ¼). The electron leaves the cell, and the hole's periodic images are removed by this study's own solution of Komsa and Pasquarello's model, with the layers' calculated optical permittivities. That leaves a lone hole at its nearest interface, with the thick layer on each side going on for ever, and with any layer of under 8.5 Å between them as it is. No layer has free carriers. The defect has the lowest form that a search found near its site, from starts that were built by rule or proposed by learned potentials. It's named as it was built, and its bonds show what it became. Only a few of the added and near atoms have a hole. Most near ones were picked for a bond to an added atom or for the largest change of their potential in our DFT code, so they aren't typical. Each charge has the spin that a search for lower electronic states found in our DFT code, and keeps it with the hole. Of the charges that stayed at the defect, those given are up to three that HSE06 has lowest as the Fermi level crosses the gap of Si, with the one at its top, and the neutral one of a bare O vacancy. None under −4 was tried, and those over +4 only for some impurities and added protons. The defect's own images are removed by that model too, with static permittivities, and its cell is lined up with the clean stack at the far atoms. Each binding energy is calculated as a difference from the same line in a gas, and put on an absolute scale by the measured F 1s at 694.23 eV in HF (as given in Huang, J. Chem. Theory Comput., 20, 7990, 2024). A shift uses no measured value. The valence edge of Si is its bulk's, at the layer's middle in the clean stack, in each functional's own bands, and a crystal's includes spin–orbit coupling. Its distance from this cell's last filled level is our DFT code's, with r²SCAN's for PBEsol. A measurement from the Fermi level is higher by that level's height over the edge. Against measurements, this study's HSE06 values (r²SCAN's at metals) were off on average by 0.32 eV (28.4%) in 55 shifts of atoms at interfaces or defects (with the right sign in 50 of the 51 of 0.3 eV or more), 0.33 eV (12.1%) in 16 shifts between layers (with the right sign in 16 of the 16 of 0.3 eV or more) and 0.42 eV (42% of a typical shift of 1 eV) in 38 lines counted from another element's or from a metal's Fermi level. Our marks are 25% with nine right signs in ten for each of the first two groups, and 0.5 eV for the third. By those, the first misses. Without GeO₂'s values, whose miss led us to change Ge's PAW file, the first group was 0.29 eV (26.6%) off, and the first misses. 49 more measured values have no calculated one. A measured peak's assignment to a bonding is itself often inferred, and some were measured on another shell, as Ga's and Ge's 3d. As a test of the frozen core, HSE06's shifts between gas molecules were set against all-electron ΔSCF in PySCF: F 1s was, on average over 9 shifts, 0.05 eV (3%) off, mostly too large. Each value is one atom's, in one small model, and atoms of one bonding differ by a few tenths of an eV in a glass. The core is frozen but for the hole."], "members": [{"member": "a dangling bond on Si, backed by two Si and one O, with F (built at H106), 0.1 Å into the amorphous SiO₂ from interface 1: F288, added, with bonds to one Si", "HSE06": 685.31, "r²SCAN": 685.65, "PBEsol": 685.72}, {"member": "a dangling bond on Si, backed by two Si and one O, with F (built at H117), 0.2 Å into the amorphous SiO₂ from interface 4: F288, added, with bonds to one Si", "HSE06": 685.24, "r²SCAN": 685.58, "PBEsol": 685.66}], "agreement": {"margin": 0.1, "all methods": {"on_each_member's_sign": {"agree": 2, "disagree": 0}, "on_each_pair's_order": {"agree": 0, "disagree": 0, "too_close_to_tell": 1}}, "r²SCAN against HSE06": {"on_each_member's_sign": {"agree": 2, "disagree": 0}, "on_each_pair's_order": {"agree": 0, "disagree": 0, "too_close_to_tell": 1}, "mean_difference": 0.34, "mean_absolute_difference_as_percent_of_the_mean_size": 0.0, "mean_absolute_difference_in_changes_between_members_as_percent_of_their_mean_size": null}, "PBEsol against HSE06": {"on_each_member's_sign": {"agree": 2, "disagree": 0}, "on_each_pair's_order": {"agree": 0, "disagree": 0, "too_close_to_tell": 1}, "mean_difference": 0.415, "mean_absolute_difference_as_percent_of_the_mean_size": 0.1, "mean_absolute_difference_in_changes_between_members_as_percent_of_their_mean_size": null}}}, {"quantity": "the change that the defect makes in an atom's O 1s binding energy, in eV, with the defect in charge 0", "methods_and_checks": ["XPS binding energies by ΔSCF in VASP 6.6.1, with plane waves to 420 eV and PAW potentials, in the screened hybrid HSE06, the meta-GGA r²SCAN and the GGA PBEsol, each self-consistent. A binding energy is the total energy with one core electron taken from one atom, less the ground state's, with the atoms held. The valence electrons relax about the hole. The hole is spherical and has no spin, and the other core electrons are frozen, so there are no multiplets, spin–orbit splittings, satellites or widths. The structures were relaxed beforehand in our DFT code's HSE06. The runs have the one k-point (¼, ¼, ¼). The electron leaves the cell, and the hole's periodic images are removed by this study's own solution of Komsa and Pasquarello's model, with the layers' calculated optical permittivities. That leaves a lone hole at its nearest interface, with the thick layer on each side going on for ever, and with any layer of under 8.5 Å between them as it is. No layer has free carriers. The defect has the lowest form that a search found near its site, from starts that were built by rule or proposed by learned potentials. It's named as it was built, and its bonds show what it became. Only a few of the added and near atoms have a hole. Most near ones were picked for a bond to an added atom or for the largest change of their potential in our DFT code, so they aren't typical. Each charge has the spin that a search for lower electronic states found in our DFT code, and keeps it with the hole. Of the charges that stayed at the defect, those given are up to three that HSE06 has lowest as the Fermi level crosses the gap of Si, with the one at its top, and the neutral one of a bare O vacancy. None under −4 was tried, and those over +4 only for some impurities and added protons. The defect's own images are removed by that model too, with static permittivities, and its cell is lined up with the clean stack at the far atoms. Each binding energy is calculated as a difference from the same line in a gas, and put on an absolute scale by the measured O 1s at 539.9 eV in H₂O (as given in Huang, J. Chem. Theory Comput., 20, 7990, 2024). A shift uses no measured value. The valence edge of Si is its bulk's, at the layer's middle in the clean stack, in each functional's own bands, and a crystal's includes spin–orbit coupling. Its distance from this cell's last filled level is our DFT code's, with r²SCAN's for PBEsol. A measurement from the Fermi level is higher by that level's height over the edge. Against measurements, this study's HSE06 values (r²SCAN's at metals) were off on average by 0.32 eV (28.4%) in 55 shifts of atoms at interfaces or defects (with the right sign in 50 of the 51 of 0.3 eV or more), 0.33 eV (12.1%) in 16 shifts between layers (with the right sign in 16 of the 16 of 0.3 eV or more) and 0.42 eV (42% of a typical shift of 1 eV) in 38 lines counted from another element's or from a metal's Fermi level. Our marks are 25% with nine right signs in ten for each of the first two groups, and 0.5 eV for the third. By those, the first misses. Without GeO₂'s values, whose miss led us to change Ge's PAW file, the first group was 0.29 eV (26.6%) off, and the first misses. 49 more measured values have no calculated one. A measured peak's assignment to a bonding is itself often inferred, and some were measured on another shell, as Ga's and Ge's 3d. Of the shifts in the first two groups, O's 12 were 0.50 eV (32.1%) off. As a test of the frozen core, HSE06's shifts between gas molecules were set against all-electron ΔSCF in PySCF: O 1s was, on average over 15 shifts, 0.02 eV (1%) off. Each value is one atom's, in one small model, and atoms of one bonding differ by a few tenths of an eV in a glass. The core is frozen but for the hole."], "members": [{"member": "a dangling bond on Si, backed by two Si and one O, with F (built at H106), 0.1 Å into the amorphous SiO₂ from interface 1: O98, 2.0 Å from the defect's centre, with bonds to two Si", "HSE06": 0.17, "r²SCAN": 0.17, "PBEsol": 0.15}, {"member": "a dangling bond on Si, backed by two Si and one O, with F (built at H117), 0.2 Å into the amorphous SiO₂ from interface 4: O110, 2.0 Å from the defect's centre, with bonds to two Si", "HSE06": 0.16, "r²SCAN": 0.16, "PBEsol": 0.14}], "agreement": {"margin": 0.1, "all methods": {"on_each_member's_sign": {"agree": 2, "disagree": 0}, "on_each_pair's_order": {"agree": 0, "disagree": 0, "too_close_to_tell": 1}}, "r²SCAN against HSE06": {"on_each_member's_sign": {"agree": 2, "disagree": 0}, "on_each_pair's_order": {"agree": 0, "disagree": 0, "too_close_to_tell": 1}, "mean_difference": 0.0, "mean_absolute_difference_as_percent_of_the_mean_size": 0.0, "mean_absolute_difference_in_changes_between_members_as_percent_of_their_mean_size": null}, "PBEsol against HSE06": {"on_each_member's_sign": {"agree": 2, "disagree": 0}, "on_each_pair's_order": {"agree": 0, "disagree": 0, "too_close_to_tell": 1}, "mean_difference": -0.02, "mean_absolute_difference_as_percent_of_the_mean_size": 12.1, "mean_absolute_difference_in_changes_between_members_as_percent_of_their_mean_size": null}}}, {"quantity": "the change that the defect makes in an atom's Si 2p binding energy, in eV, with the defect in charge 0", "methods_and_checks": ["XPS binding energies by ΔSCF in VASP 6.6.1, with plane waves to 420 eV and PAW potentials, in the screened hybrid HSE06, the meta-GGA r²SCAN and the GGA PBEsol, each self-consistent. A binding energy is the total energy with one core electron taken from one atom, less the ground state's, with the atoms held. The valence electrons relax about the hole. The hole is spherical and has no spin, and the other core electrons are frozen, so there are no multiplets, spin–orbit splittings, satellites or widths. The structures were relaxed beforehand in our DFT code's HSE06. The runs have the one k-point (¼, ¼, ¼). The electron leaves the cell, and the hole's periodic images are removed by this study's own solution of Komsa and Pasquarello's model, with the layers' calculated optical permittivities. That leaves a lone hole at its nearest interface, with the thick layer on each side going on for ever, and with any layer of under 8.5 Å between them as it is. No layer has free carriers. The defect has the lowest form that a search found near its site, from starts that were built by rule or proposed by learned potentials. It's named as it was built, and its bonds show what it became. Only a few of the added and near atoms have a hole. Most near ones were picked for a bond to an added atom or for the largest change of their potential in our DFT code, so they aren't typical. Each charge has the spin that a search for lower electronic states found in our DFT code, and keeps it with the hole. Of the charges that stayed at the defect, those given are up to three that HSE06 has lowest as the Fermi level crosses the gap of Si, with the one at its top, and the neutral one of a bare O vacancy. None under −4 was tried, and those over +4 only for some impurities and added protons. The defect's own images are removed by that model too, with static permittivities, and its cell is lined up with the clean stack at the far atoms. Each binding energy is calculated as a difference from the same line in a gas, and put on an absolute scale by the measured Si 2p at 107.3 eV in SiH₄ (as given in Ozaki, arXiv:1607.05544, 2016). A shift uses no measured value. The valence edge of Si is its bulk's, at the layer's middle in the clean stack, in each functional's own bands, and a crystal's includes spin–orbit coupling. Its distance from this cell's last filled level is our DFT code's, with r²SCAN's for PBEsol. A measurement from the Fermi level is higher by that level's height over the edge. Against measurements, this study's HSE06 values (r²SCAN's at metals) were off on average by 0.32 eV (28.4%) in 55 shifts of atoms at interfaces or defects (with the right sign in 50 of the 51 of 0.3 eV or more), 0.33 eV (12.1%) in 16 shifts between layers (with the right sign in 16 of the 16 of 0.3 eV or more) and 0.42 eV (42% of a typical shift of 1 eV) in 38 lines counted from another element's or from a metal's Fermi level. Our marks are 25% with nine right signs in ten for each of the first two groups, and 0.5 eV for the third. By those, the first misses. Without GeO₂'s values, whose miss led us to change Ge's PAW file, the first group was 0.29 eV (26.6%) off, and the first misses. 49 more measured values have no calculated one. A measured peak's assignment to a bonding is itself often inferred, and some were measured on another shell, as Ga's and Ge's 3d. Of the shifts in the first two groups, Si's 36 were 0.20 eV (10.8%) off. As a test of the frozen core, HSE06's shifts between gas molecules were set against all-electron ΔSCF in PySCF: Si 2p was, on average over 5 shifts, 0.26 eV (12%) too large. Each value is one atom's, in one small model, and atoms of one bonding differ by a few tenths of an eV in a glass. The core is frozen but for the hole."], "members": [{"member": "a dangling bond on Si, backed by two Si and one O, with F (built at H106), 0.1 Å into the amorphous SiO₂ from interface 1: Si95, bonded to the added F, with bonds to two Si, one F and one O", "HSE06": 0.87, "r²SCAN": 0.85, "PBEsol": 0.79}, {"member": "a dangling bond on Si, backed by two Si and one O, with F (built at H117), 0.2 Å into the amorphous SiO₂ from interface 4: Si7, bonded to the added F, with bonds to two Si, one F and one O", "HSE06": 0.86, "r²SCAN": 0.84, "PBEsol": 0.77}], "agreement": {"margin": 0.1, "all methods": {"on_each_member's_sign": {"agree": 2, "disagree": 0}, "on_each_pair's_order": {"agree": 0, "disagree": 0, "too_close_to_tell": 1}}, "r²SCAN against HSE06": {"on_each_member's_sign": {"agree": 2, "disagree": 0}, "on_each_pair's_order": {"agree": 0, "disagree": 0, "too_close_to_tell": 1}, "mean_difference": -0.02, "mean_absolute_difference_as_percent_of_the_mean_size": 2.3, "mean_absolute_difference_in_changes_between_members_as_percent_of_their_mean_size": null}, "PBEsol against HSE06": {"on_each_member's_sign": {"agree": 2, "disagree": 0}, "on_each_pair's_order": {"agree": 0, "disagree": 0, "too_close_to_tell": 1}, "mean_difference": -0.085, "mean_absolute_difference_as_percent_of_the_mean_size": 9.8, "mean_absolute_difference_in_changes_between_members_as_percent_of_their_mean_size": null}}}]}